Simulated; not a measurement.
{"step": "HCOOH* → COOH* + H*", "covered_by": "(Cp)*, 2 in the cell, or 1.3 a nm²", "abbreviations": {"Cp": "cyclopentadienyl, C5H5"}, "face": "Rh(111)", "about": "Part of a network of reactions for the thermal atomic layer deposition of Rh on itself. The slab was cut from the crystal at rev-vdW-DF2's lattice (a = 3.811 Å), and is 6.6 Å thick, with its lowest 50% of atoms held. In rev-vdW-DF2's tests of this slab with Cl, CO and an adatom, a finer k-mesh than the energies' moved an energy of adsorption by up to 0.01 eV (0.6%), a wider cell (where the site was the same) by 0.04 eV (2.1%), and more held layers by 0.06 eV (3.0%), where the percentages are of those energies' mean size. The clean slab has no moment in rev-vdW-DF2, but r²SCAN+rVV10 has a magnetic state that is 3 meV an atom lower, which isn't used.", "method": "Plane-wave PAW DFT in our DFT code. rev-vdW-DF2 made the structures and vibrations, from starts that learned potentials proposed, and r²SCAN+rVV10, optB88-vdW and RPBE are single points on those structures. optB88-vdW is close kin to rev-vdW-DF2, so their agreement shows little. RPBE has no dispersion, so it binds large fragments too weakly, to the slab and to each other. A star marks what is adsorbed. Energies are electronic, with no zero-point energy unless they say so. PET-MAD ran with D3 dispersion. The slab is Rh100, with its lowest 50 atoms held, in a cell of 1.57 nm² by 22.5 Å, with a dipole correction. Its k-mesh is 2×2 shifted for structures and 3×3 for energies, which are extrapolated from a Gaussian smearing of 0.2 eV. Each energy had a search for lower electronic states. rev-vdW-DF2's also tested for a magnet, and the other methods have spin only where it found one. In a bond or a structure the slab's atoms are marked (s) and the layer's (l), and z is from the slab's highest atom under the layer alone. Atoms count as bonded within 1.22 times the sum of their covalent radii plus 0.1 Å, and hollows of different stacking aren't told apart. Wavenumbers are with the slab held still, so by the reduced mass the stretch of a bond to one of its atoms is too low, by up to about half where that atom is much the lighter. The layer is held still too, so the stretch of a heavy atom's bond to one of its light atoms can be several times too low. The layer's copies are spectators, and whatever the equation names is added to them. Every structure has that same count, which stay whole on the slab but are arranged anew, and its energy is taken against the layer alone, as its own search arranged it, which needn't be the lowest way. What is added can squeeze the spectators into the rest of a small cell, which can cost more than on a wide face at this coverage. Only a metal atom that is added, bare or in a complex, may bond to spectators, and not if one of its ligands is their like. Any other bond to one counts as another species, and so as another step. Whether such a layer would form, or last at a process's temperature, isn't tested here. Each reactant and product is at its lowest found, in a cell of its own with the whole layer.", "the_layer_alone_in_rev-vdW-DF2": {"copies_by_their_bonds": {"C to 1 Rh (×5)": 2}}, "search": "The learned potential PET-MAD began 18 scans and 40 guesses with the bonds half made, tried tops in 64 further arrangements of the spectators, and refined the lowest. DFT tried 3 of its lowest paths, and a lower one may exist. Moves between sites, of the spectators too, are taken to be faster than the step.", "known_errors": ["Against 15 barriers of small molecules on Ru, Rh, Ir and NiAl, derived from measurements (three are those of functionals that match molecular beams, one of them RPBE), the mean absolute error was 0.41 eV (46% of the mean size) in rev-vdW-DF2, 0.50 (55%) in r²SCAN+rVV10, 0.35 (39%) in optB88-vdW and 0.16 (18%) in RPBE. On average rev-vdW-DF2 put the 7 from the gas 0.56 eV (77%) too low, the 5 splittings on the surface 0.29 eV (31%) too low and the 3 recombinations 0.28 eV (22%) too high. In rev-vdW-DF2, 29 differences between them of over 0.2 eV (0.87 on average) were 58% off, and 86% had the right sign. So rev-vdW-DF2 missed our pass mark (0.2 eV and 25%, with differences under 50% off and 85% right in sign). RPBE met it. Trends between faces are barely tested. No measured case had a halogen, a precursor or a large ligand, or was on Mo or a silicide.", "That check is of clean faces. Among spectators only two values were checked, water's binding among O on Ru and CO's barrier to burning among O on Rh (with 0.44 of a layer, against the measured 0.5), and the mean absolute error was 0.18 eV (20% of the mean size) in rev-vdW-DF2, 0.33 (37%) in r²SCAN+rVV10, 0.18 (21%) in optB88-vdW and 0.27 (30%) in RPBE. These are too few for a pass.", "A lower arrangement may exist. A fragment that is no step's reactant has seldom had such a start.", "Of 161 random states and tops on covered faces, a search twice as long from another seed found one lower by over 0.1 eV for 29 (18%), by 1.12 eV at most, and only a higher one for 25. It found one for 1 of the 2 that had none.", "In 14 random cases with no spin in the narrower cells, VASP's r²SCAN+rVV10 gave the saddles' heights over their two ends within 0.008 eV of this program's on average (1.0% of their mean size), and 0.04 eV at worst."], "outcome": "The top is a saddle that was converged on DFT's forces, with a negative curvature along its mode. DFT relaxations from its two sides gave the structures before and after it. Those could stop at 0.05 eV/Å, so either may be a shelf and no true minimum.", "top_above_the_reactants_eV": {"covered": {"rev-vdW-DF2": 0.32, "r²SCAN+rVV10": 0.25, "optB88-vdW": 0.37, "RPBE": 0.6, "range": "0.35 eV, 91% of their mean size (0.12 eV without RPBE)"}, "clean": {"rev-vdW-DF2": 0.46, "r²SCAN+rVV10": 0.41, "optB88-vdW": 0.49, "RPBE": 0.62}}, "top_above_the_free_molecule_eV": {"covered": {"rev-vdW-DF2": -0.36, "r²SCAN+rVV10": -0.62, "optB88-vdW": -0.37, "RPBE": 0.58, "range": "1.20 eV, 249% of their mean size (0.26 eV without RPBE)", "signs": "differ, but only by RPBE's"}, "clean": {"rev-vdW-DF2": -0.28, "r²SCAN+rVV10": -0.53, "optB88-vdW": -0.28, "RPBE": 0.53}}, "top_above_the_products_eV": {"covered": {"rev-vdW-DF2": 1.05, "r²SCAN+rVV10": 1.14, "optB88-vdW": 1.0, "RPBE": 1.09, "range": "0.14 eV, 13% of their mean size (0.14 eV without RPBE)"}, "clean": {"rev-vdW-DF2": 1.05, "r²SCAN+rVV10": 1.15, "optB88-vdW": 1.0, "RPBE": 1.03}}, "reaction_energy_eV": {"covered": {"rev-vdW-DF2": -0.72, "r²SCAN+rVV10": -0.88, "optB88-vdW": -0.64, "RPBE": -0.48, "range": "0.40 eV, 59% of their mean size (0.24 eV without RPBE)", "signs": "agree"}, "clean": {"rev-vdW-DF2": -0.59, "r²SCAN+rVV10": -0.75, "optB88-vdW": -0.5, "RPBE": -0.41}}, "rise_of_the_top_from_the_clean_face_eV": {"rev-vdW-DF2": -0.08, "r²SCAN+rVV10": -0.09, "optB88-vdW": -0.09, "RPBE": 0.04, "range": "0.13 eV, of values near zero (0.01 eV without RPBE)", "signs": "differ, but only by RPBE's"}, "rates": {"about": "By transition-state theory, at kT/h over the highest in free energy of the top and the two sides, with no tunnelling, diffusion or count of equivalent paths. Where two fragments meet, a constant is per site, and is to be multiplied by both coverages. The adsorbate's atoms vibrate harmonically on a rigid slab, with imaginary modes and those under 50 cm⁻¹ raised to that, which understates the entropy of what is loosely bound. They leave out the layer's own vibrations and the entropy of its arrangements.", "°C": [200, 300, 400], "forward": {"rev-vdW-DF2_zero_point_change_to_the_top_eV": -0.07, "rev-vdW-DF2_prefactor_over_the_top_at_300_°C_per_s": "2.2e+12", "log10_rate_constant_per_s": {"rev-vdW-DF2": [9.6, 10.1, 10.5], "r²SCAN+rVV10": [10.3, 10.7, 11.0], "optB88-vdW": [9.1, 9.7, 10.1], "RPBE": [6.6, 7.6, 8.4], "range": [3.7, 3.1, 2.6], "range_without_RPBE": [1.2, 1.0, 0.9]}}, "backward": {"rev-vdW-DF2_zero_point_change_to_the_top_eV": 0.03, "rev-vdW-DF2_prefactor_over_the_top_at_300_°C_per_s": "1.4e+13", "log10_rate_constant_per_s": {"rev-vdW-DF2": [1.6, 3.7, 5.1], "r²SCAN+rVV10": [0.6, 2.9, 4.4], "optB88-vdW": [2.0, 4.0, 5.4], "RPBE": [1.2, 3.3, 4.8], "range": [1.4, 1.1, 1.0], "range_without_RPBE": [1.4, 1.1, 1.0]}}, "from_the_gas": {"about": "Of an ideal gas that is trapped at every collision, and then either leaves or takes this step, on 15 sites a nm². It assumes a free way to where the path begins, which may be a ready hole in the layer, so the real chance may be orders of magnitude lower.", "collisions_per_site_and_s_at_10_Pa": [12000.0, 11000.0, 10000.0], "log10_chance_per_collision_if_the_way_in_is_free": {"rev-vdW-DF2": [-0.2, -0.6, -0.9], "r²SCAN+rVV10": [0.0, 0.0, 0.0], "optB88-vdW": [-0.2, -0.6, -0.9], "RPBE": [-9.8, -8.7, -7.9], "range": [9.8, 8.7, 7.9], "range_without_RPBE": [0.2, 0.6, 0.9]}}}, "in_rev-vdW-DF2": {"apart": {"HCOOH*": "O to 1 Rh", "H*": "H to 3 Rh", "COOH*": "O to 1 Rh; C to 1 Rh"}, "along_the_path": {"before": {"eV_against_the_top_on_the_structures_mesh": -0.2, "parting_C2–H3_Å": 1.11, "bonded": "O to 1 Rh (×2); C to 1 Rh"}, "top": {"eV_against_the_top_on_the_structures_mesh": 0.0, "parting_C2–H3_Å": 1.16, "bonded": "O to 1 Rh; C to 1 Rh; H to 1 Rh"}, "after": {"eV_against_the_top_on_the_structures_mesh": -0.91, "parting_C2–H3_Å": 2.44, "bonded": "O to 1 Rh; C to 1 Rh; H to 3 Rh"}}, "at_the_top": {"bonds_to_the_slab_Å": {"O1–Rh(s)": [2.14], "C2–Rh(s)": [2.15], "H3–Rh(s)": [2.0]}, "own_bonds_Å": {"O1–C2": 1.28, "C2–H3": 1.16, "C2–O4": 1.37, "O4–H5": 0.98}, "bader_charge_e": -0.31, "bader_charges_e": {"O1": -1.07, "C2": 1.2, "H3": 0.06, "O4": -1.06, "H5": 0.56}, "work_function_eV": {"the_layer_alone": 4.38, "with_it": 4.42}, "wavenumbers_cm-1": "257i 58 106 150 201 253 474 613 722 1059 1119 1177 1380 2304 3476", "to_the_nearest_spectators_Å": ["O1–H(l) 2.44", "O1–H(l) 2.55"], "structure_Å": "O1 0.00 0.00 1.96; C2 0.42 -1.21 1.90; H3 1.56 -1.42 1.90; O4 -0.32 -2.12 2.62; H5 0.02 -3.01 2.40; Rh(s) -0.20 0.54 -0.11; Rh(s) 1.15 -1.81 -0.03; H(l) 1.83 1.57 2.34; H(l) -2.48 0.32 2.43"}}, "notes": ["Some of the clean face's values are from a cell of another width.", "On the clean face, the saddle's mode hardly changes the reacting C–H distance, so it's mainly another motion, such as a turn, a slide or an approach to the slab."], "doubts": ["The barrier to getting through the layer from the gas has no estimate here, and may be what limits this step.", "Some of these results are doubtful; see the notes after them."], "notes_on_the_results": {"doubts": ["In rev-vdW-DF2 1 of 5 starts of HCOOH* on the clean face didn't stay as they were. The lowest of those became COOH* + H*, 0.43 eV below the given state, which may be short-lived."]}, "run_times": ["a search for a fragment's layers with the learned potential PET-MAD (160 atoms): 1,438 s on 16 vCPUs (AMD EPYC).", "anneals by molecular dynamics, and relaxations with a learned potential, and not DFT (120 atoms): 133 s on one shared H100.", "relaxations with a learned potential, and not DFT (120 atoms): 1 s on one shared H100.", "rev-vdW-DF2 relaxation of a slab in our DFT code, 4 runs (120 atoms): 124 to 197 s each on 16 vCPUs (AMD EPYC).", "rev-vdW-DF2 single point on a slab in our DFT code, with a search for lower electronic states, 4 runs (120 to 125 atoms): 63 to 3,073 s each on 16 vCPUs (AMD EPYC, Intel Xeon).", "a search for a fragment's poses with the learned potential PET-MAD (105 atoms): 525 s on 16 vCPUs (AMD EPYC).", "a search for a step's saddles with the learned potential PET-MAD, 2 runs (105 to 125 atoms): 2,205 to 3,029 s each on 16 vCPUs (AMD EPYC, Intel Xeon).", "a search for a fragment's poses among spectators with the learned potential PET-MAD (125 atoms): 620 s on 16 vCPUs (AMD EPYC).", "rev-vdW-DF2 search for a saddle and its ends in our DFT code, with the learned potential PET-MAD choosing the steps (125 atoms): 1,672 s on 16 vCPUs (AMD EPYC).", "r²SCAN+rVV10 single point on a slab in our DFT code, with a search for lower electronic states, 2 runs (120 to 125 atoms): 468 to 813 s each on 16 vCPUs (AMD EPYC, Intel Xeon).", "optB88-vdW single point on a slab in our DFT code, with a search for lower electronic states, 2 runs (120 to 125 atoms): 145 to 311 s each on 16 vCPUs (AMD EPYC, Intel Xeon).", "RPBE single point on a slab in our DFT code, with a search for lower electronic states, 2 runs (120 to 125 atoms): 93 to 152 s each on 16 vCPUs (AMD EPYC, Intel Xeon).", "rev-vdW-DF2 force constants of an adsorbate by finite differences in our DFT code (125 atoms): 1,114 s on 16 vCPUs (Intel Xeon)."]}